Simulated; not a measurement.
{"formula": "Sr2ZnSbP", "space_group": "Cmc2_1", "property": "Seebeck coefficient against doping and temperature", "of": {"carriers": "holes"}, "method": {"name": "Boltzmann equation at a constant relaxation time, on HSE06's bands with spin–orbit coupling, as our own script fitted them to its levels and r²SCAN's", "program": "The DFT code and BoltzTraP2 26.3.1", "known_error": "In our tests on 16 doped crystals with gaps under 1 eV in r²SCAN, it missed 66 measured coefficients by 20 μV/K in the median, and nine in ten by under 70. Our checks add no k-points between the lines that a note describes, so a value can occasionally be off by several times what they show, above all where many bands cross near an edge, as in a supercell."}, "notes": ["Each mass is that of one parabolic band with as many holes and the same conductivity or Seebeck coefficient. Those are of the holes alone, and count the undoped crystal's own among them.", "The values without an axis are for grains of all orientations side by side.", "While one sign of carrier conducts, the coefficient depends on how the relaxation time changes with energy, and not on its length. The second set of values has scattering in proportion to the density of states, which in doped crystals missed measurements by more, nearly always falling short, and sometimes had the wrong sign.", "The highest power factor is sought among the dopings of 10¹⁷ to 10²¹ per cm³ that give the coefficient the carriers' own sign, and leave the Fermi level within 0.5 eV of the gap.", "Doping only moves the Fermi level in the static crystal's bands, which is crude at 10²¹ per cm³. Phonon drag and polarons are left out, and whether the crystal can be so doped or so heated isn't calculated."], "caution": "Some of these results are doubtful; see the notes after them.", "values": {"net_doping_per_cm3": [1e+18, 1e+19, 1e+20, 1e+21], "seebeck_coefficient_microvolt_per_K": {"300 K": [342, 158, 48, null], "600 K": [432, 244, 93, null], "900 K": [289, 296, 134, null]}, "seebeck_coefficient_with_scattering_by_density_of_states_microvolt_per_K": {"300 K": [295, 113, 17, null], "600 K": [376, 186, 41, null], "900 K": [340, 232, 67, null]}, "seebeck_coefficient_by_axis_microvolt_per_K": {"a": {"300 K": [343, 158, 47, null], "600 K": [433, 243, 93, null], "900 K": [347, 298, 135, null]}, "b": {"300 K": [341, 160, 49, null], "600 K": [436, 246, 93, null], "900 K": [414, 299, 130, null]}, "c": {"300 K": [339, 157, 47, null], "600 K": [421, 242, 93, null], "900 K": [1, 281, 133, null]}}, "conductivity_over_relaxation_time_1e18_per_ohm_m_s": {"300 K": [0.12, 1.2, 8.9, null], "600 K": [0.11, 1.0, 8.4, null], "900 K": [0.18, 0.93, 7.8, null]}, "conductivity_over_relaxation_time_by_axis_1e18_per_ohm_m_s": {"a": {"300 K": [0.26, 2.5, 19, null], "600 K": [0.23, 2.2, 18, null], "900 K": [0.36, 2.0, 17, null]}, "b": {"300 K": [0.052, 0.5, 4.0, null], "600 K": [0.047, 0.45, 3.8, null], "900 K": [0.069, 0.41, 3.4, null]}, "c": {"300 K": [0.049, 0.46, 3.5, null], "600 K": [0.043, 0.41, 3.3, null], "900 K": [0.1, 0.37, 3.1, null]}}, "undoped_seebeck_coefficient_microvolt_per_K": {"300 K": 462, "600 K": 229, "900 K": 150}, "undoped_seebeck_coefficient_with_scattering_by_density_of_states_microvolt_per_K": {"300 K": 969, "600 K": 485, "900 K": 315}, "undoped_seebeck_coefficient_by_axis_microvolt_per_K": {"a": {"300 K": 703, "600 K": 364, "900 K": 254}, "b": {"300 K": 791, "600 K": 510, "900 K": 398}, "c": {"300 K": -331, "600 K": -244, "900 K": -212}}, "undoped_conductivity_over_relaxation_time_1e18_per_ohm_m_s": {"300 K": 1e-05, "600 K": 0.011, "900 K": 0.14}, "undoped_conductivity_over_relaxation_time_by_axis_1e18_per_ohm_m_s": {"a": {"300 K": 1.9e-05, "600 K": 0.021, "900 K": 0.26}, "b": {"300 K": 3.7e-06, "600 K": 0.0038, "900 K": 0.046}, "c": {"300 K": 7.3e-06, "600 K": 0.0083, "900 K": 0.11}}, "undoped_carriers_of_each_sign_per_cm3": {"300 K": 60000000000000.0, "600 K": 7.3e+16, "900 K": 1e+18}, "fermi_level_below_the_valence_band_top_eV": {"300 K": [-0.04, 0.04, 0.21, null], "600 K": [-0.13, -0.01, 0.2, null], "900 K": [-0.22, -0.07, 0.17, null]}, "conductivity_mass_in_electron_masses": {"300 K": [0.24, 0.24, 0.32, null], "600 K": [0.27, 0.27, 0.34, null], "900 K": [0.3, 0.31, 0.36, null]}, "seebeck_mass_in_electron_masses": {"300 K": [0.31, 0.31, 0.34, null], "600 K": [0.32, 0.32, 0.36, null], "900 K": [0.34, 0.34, 0.38, null]}, "highest_power_factor_over_relaxation_time_1e10_W_per_m_K2_s": {"300 K": 2.9, "600 K": 7.8, "900 K": 14}, "doping_at_that_power_factor_per_cm3": {"300 K": 1e+19, "600 K": 4e+19, "900 K": 1e+20}, "seebeck_coefficient_at_that_power_factor_microvolt_per_K": {"300 K": 138, "600 K": 139, "900 K": 136}, "gap_of_these_bands_eV": 0.62}, "structure": {"cell": {"a": 4.351, "b": 18.385, "c": 7.192}, "sites": [["Sr", "4a", 0, 0.0115, 0], ["Sr", "4a", 0, 0.1925, 0.2413], ["Zn", "4a", 0, 0.3741, 0.0696], ["Sb", "4a", 0, 0.1657, 0.7455], ["P", "4a", 0, 0.4282, 0.7765]], "relaxed_in": "r²SCAN+rVV10", "starting_structure": "a calculated one, made by putting other elements into a structure from the Materials Project or the Crystallography Open Database and relaxing it with the learned potential PET-OMat"}, "ground_state": {"method": "r²SCAN+rVV10", "program": "dft", "energy_above_hull_meV_per_atom": 0, "magnetic_order": "none"}, "notes_on_the_results": {"notes": ["The bands are r²SCAN's, corrected by a fit to HSE06's own levels at 42 k-points. Near the edges the fit misses a point that is left out of it by about 2 meV, on average.", "The bands have a gap of 0.62 eV, against a gap of 0.36 eV in r²SCAN with spin–orbit coupling.", "Within 0.3 eV of their top, the valence bands have maxima at Γ (one valley).", "The sums count the calculated bands' states within 1.2 eV of the band edges, with BoltzTraP2's limit on the Fermi function's argument (fd._FD_XMAX) set to 60. For the second set, our script finds the mean squared velocity at each energy in bins of 0.005 meV, on up to eight randomly shifted k-meshes.", "BoltzTraP2 interpolated the bands from 388 k-points that symmetry leaves distinct, and misses further points near the edges by about 2 meV. The crystal's lattice planes lie up to 9.2 Å apart, so each k-point near a band edge was put on a line of 16 across the zone, at right angles to those planes. As a check, the sums were repeated with lines of half as many, and with a Fourier series that is smoother from one line to the next, each time with other random shifts. That changes the given tables of Seebeck coefficients and conductivities by 1% or less, with a coefficient's size taken as at least 86 μV/K and at most 500.", "The undoped crystal's own electrons and holes change the coefficient by 10 μV/K or more up to 10¹⁸ per cm³ at 900 K, and the second set's often at heavier doping and lower temperature too. Those values hang on the gap, and on giving electrons and holes the same relaxation time.", "The undoped values hang on the gap, and the coefficient above all on the assumption that electrons and holes have the same relaxation time. At 300 and 600 K they hold only for a perfect crystal, since a real one's defects can outnumber so few carriers.", "A null Seebeck coefficient at one doping is where the Fermi level would lie over 0.5 eV beyond the gap, which wasn't calculated.", "The remaining notes are on the crystal's structure and ground state.", "In r²SCAN+rVV10, a gap as narrow as this crystal's is often half the real one, or less."]}, "run_times": {"this_property": ["r²SCAN single point, 2 runs (10 atoms): 10 s (36 k-points) and 19 s (160 k-points) on 4 vCPUs (AMD EPYC).", "r²SCAN single point with band energies (10 atoms, 120 k-points, bands at 84 k-points): 14 s on 16 vCPUs (AMD EPYC).", "r²SCAN single point with band energies, 3 runs (10 atoms, 120 k-points): from 16 s (bands at 8 k-points) to 18 s (bands at 11 k-points) on 4 vCPUs (AMD EPYC), summing to 50 s.", "r²SCAN+SOC single point with band energies, 6 runs (10 atoms, 60 k-points): from 18 s (bands at 12 k-points) to 48 s (bands at 90 k-points) on 16 vCPUs (AMD EPYC), summing to 2.7 min.", "Gaussian-process model of a hybrid's correction to the bands, 3 runs: 1 s each on 4 vCPUs (AMD EPYC), summing to 3 s.", "HSE06+SOC single point with band energies, 3 runs (10 atoms, 36 k-points, light settings): from 3.1 min to 3.5 min (both of those: bands at 9 k-points) on 16 vCPUs (AMD EPYC), summing to 10 min.", "r²SCAN+SOC single point with band energies, 2 runs (10 atoms, 60 k-points, bands at 108 k-points): 2.0 min each on 16 vCPUs (Intel Xeon).", "BoltzTraP2, band interpolation and Boltzmann transport, 3 runs (10 atoms, 12 bands): from 24 s (388 irreducible k-points) to 51 s (331 irreducible k-points) on 4 vCPUs (AMD EPYC), summing to 1.8 min.", "BoltzTraP2, band interpolation and search for valleys (10 atoms, 12 bands, 178 irreducible k-points): 8 s on 4 vCPUs (AMD EPYC).", "Together these used 4.8 vCPU-hours."]}}